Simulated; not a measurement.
{"formula": "Li2CdHfF8", "space_group": "I-4", "property": "refractive index and optical absorption", "method": {"name": "r²SCAN by independent particles, moved to HSE06's gap, without excitons, local fields, phonons or spin–orbit coupling", "program": "dft", "known_error": "In our tests on 54 crystals with direct gaps over 1.2 eV, it missed the refractive index measured below the gap by 3% on average, while Abbe numbers were about a quarter too high, and absorption near the edge was often only half the measured."}, "notes": ["The onsets rest on HSE06's gap, which is too narrow in such halides, and leave out excitons, which lower a real edge and so take back part of that error. In our tests on five, that gap lay from 1.5 eV under the measured edge of absorption to 0.3 above it.", "The remaining notes are on the crystal's structure and ground state.", "The gap of a halide in r²SCAN is typically 25 to 35% too narrow, by our tests."], "values": {"refractive_index_at_long_wavelengths": 1.52, "electronic_permittivity": 2.31, "refractive_index_at_589_nm": 1.53, "refractive_index_at_589_nm_by_polarisation": {"across c": 1.52, "along c": 1.54}, "birefringence_at_long_wavelengths": 0.01, "birefringence_at_589_nm": 0.011, "abbe_number": 93, "onset_of_direct_absorption_at_1_per_μm_eV": 8.4, "onset_above_band_gap_eV": 0.2, "onset_of_direct_absorption_at_10_per_μm_eV": 8.81, "direct_absorption_at_589_nm_per_μm": 0, "efficiency_of_an_ideal_solar_cell_0.5_μm_thick_by_direct_absorption_percent": 0.0}, "structure": {"cell": {"a": 5.076, "c": 10.473}, "sites": [["Li", "2a", 0, 0, 0], ["Li", "2c", 0, 0.5, 0.25], ["Cd", "2b", 0, 0, 0.5], ["Hf", "2d", 0, 0.5, 0.75], ["F", "8g", 0.1503, 0.2881, 0.9117], ["F", "8g", 0.1859, 0.784, 0.3205]], "relaxed_in": "r²SCAN", "starting_structure": "a calculated one, made by putting other elements into a structure from the Materials Project or the Crystallography Open Database and relaxing it with the learned potential PET-OMat"}, "ground_state": {"method": "r²SCAN", "program": "dft", "energy_above_hull_meV_per_atom": 0, "magnetic_order": "none"}, "notes_on_the_results": {"notes": ["Every transition is moved up by 1.49 eV, which makes the least direct gap 8.37 eV, as in HSE06. The band gap in HSE06 is 8.19 eV, and without phonons nothing is absorbed between the two.", "The transition across r²SCAN's least direct gap, at Γ, is allowed: its Kane energy 2|p|²/m is 1.47 eV, as a mean over polarisations (2.2 across c and 0.00 along c). That is summed over the 2 transitions within about 0.03 eV of the lowest.", "The polarisations' onsets lie close together: their spread, from where one reaches 1 per μm to where all do, is 0.07 eV.", "Up to 15 eV, the mean ε₂, smoothed by 0.1 eV, has peaks of 1.6 at 10.7 eV, 3.1 at 12.6 eV and 3.1 at 13.5 eV."]}, "run_times": {"this_property": ["HSE06 single point with band energies (12 atoms, 4×4×4 k-mesh, bands at 2 k-points): 19 s on 16 vCPUs (Intel Xeon).", "r²SCAN single point with independent-particle optics (12 atoms, 128 k-points, 95 bands, k·p interpolation between the k-points): 70 s on 4 vCPUs (Intel Xeon).", "r²SCAN single point with independent-particle optics (12 atoms, 128 k-points, 1 k-point for the optics, 30 empty bands): 34 s on 4 vCPUs (Intel Xeon).", "Together these used 12 vCPU-minutes."]}}